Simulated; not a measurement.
{"formula": "CsNdO2", "space_group": "P6_3/mmc", "property": "electric field gradients and quadrupole couplings", "method": {"name": "r²SCAN", "program": "our DFT code", "known_error": "In our tests on 74 crystals, 83 quadrupole couplings of various elements lay typically 10% from the measured ones, and within 25% four times in five, though small ones can be far off."}, "notes": ["The gradients are for atoms at rest. Vzz is the tensor's principal value of largest size. A coupling is the size of eQVzz/h, for the isotope's tabulated quadrupole moment Q (Stone, IAEA, INDC(NDS)-0833, 2021).", "Any hyperfine field from the 4f moments of Nd is left out.", "The remaining notes are on the crystal's structure and ground state.", "Nd is calculated as trivalent, with its 4f electrons held in the core, so their moment and levels are left out. Its PAW file is pslibrary's, regenerated with an added f projector that was set by agreement with VASP.", "The gap in r²SCAN is usually too narrow, but the 4f levels that are left out, above all Pr's and Tb's, can really lie inside a wide gap, and make the real one narrower still."], "caution": "The crystal's structure or ground state is in some doubt; see the notes after the results.", "structure": {"cell": {"a": 3.684, "c": 13.791}, "sites": [["Cs", "2c", "1/3", "2/3", 0.25], ["Nd", "2a", 0, 0, 0], ["O", "4f", "1/3", "2/3", 0.5855]], "relaxed_in": "r²SCAN", "starting_structure": "a measured one from the Crystallography Open Database"}, "values": {"sites": {"Cs": {"Vzz_1e21_V_per_m2": -21.5, "asymmetry": 0.0, "isotope": "133Cs", "quadrupole_coupling_size_MHz": 1.78, "highest_NQR_line_MHz": 0.382}, "Nd": {"Vzz_1e21_V_per_m2": null}, "O": {"Vzz_1e21_V_per_m2": 0.48, "asymmetry": 0.0, "Vzz_axis": "along c", "isotope": "17O", "quadrupole_coupling_size_MHz": 0.297, "highest_NQR_line_MHz": 0.089}}}, "ground_state": {"method": "r²SCAN", "program": "our DFT code", "energy_above_hull_meV_per_atom": 0, "magnetic_order_without_4f_moments": "none"}, "notes_on_the_results": {"notes": ["In 10²¹ V/m², Vzz comes out as +18.2 (asymmetry 0.00) at Nd. That isn't given as a value, since the 4f electrons are frozen as a round shell, which leaves out their own gradient.", "By Löwdin's projections, O's p orbital along the axis of Vzz holds 1.65 electrons, and the two across it 1.66 each on average. These counts move charge from anions to cations, so they compare only between sites with like neighbours, and to about 0.03 electron. In our tests an imbalance of under 0.2 electron followed the gradient poorly.", "The remaining notes are on the crystal's structure and ground state.", "Only estimates put some other structures of this formula higher, so one may still be lower. They rest partly on a stored DFT result in VASP's r²SCAN, shifted by a fit to the scale of our DFT code's r²SCAN, and partly on a structure that a learned potential relaxed, and DFT didn't."]}, "run_times": {"this_property": ["Our DFT code, r²SCAN single point with electric field gradients (8 atoms, 300 k-points): 5 s on 4 vCPUs (AMD EPYC).", "Our DFT code, r²SCAN single point (8 atoms, 300 k-points): 7 s on 4 vCPUs (AMD EPYC).", "Together these used 48 vCPU-seconds."]}}